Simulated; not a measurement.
{"formula": "Pb2ZrTiO6", "space_group": "R3m", "property": "shifts of the vibrations at Γ with pressure", "method": {"name": "harmonic modes at Γ, from force constants by perturbation theory in r²SCAN, in cells with 2% less and more volume, with the shape and atoms relaxed", "program": "The DFT code, with our own scripts for the modes and their slopes", "known_error": "In our tests on 14 insulators without moments, half of 62 measured slopes, all under 10 cm⁻¹ per GPa, were met within 0.4, and nine in ten within 1.1."}, "notes": ["A Grüneisen parameter is −d ln ν/d ln V, and a slope is that times the frequency over the bulk modulus, both at zero pressure and 0 K.", "A line whose frequency is imaginary or zero is given no shift.", "Under 50 cm⁻¹ neither a Grüneisen parameter nor a slope counts as a value, since a small error in the forces can change them much.", "In our tests, two codes' Grüneisen parameters differed by up to 0.15 for lines above 170 cm⁻¹, and mostly by up to 0.4 for those from 90 to 150, and none under 90 was compared. For a line near 90 cm⁻¹ that pressure softens fast, they were −5.9 and −4.4.", "Polar modes are taken at their transverse frequencies.", "A negative frequency is an imaginary one.", "The vibrations are calculated without spin–orbit coupling, which can shift them with such heavy atoms.", "The remaining notes are on the crystal's structure and ground state.", "In a wide-gap oxide of Ti, V, Nb, Ta, Mo or W, the gap in r²SCAN is typically 0 to 15% below the measured edge of absorption, by our tests."], "caution": "Some of these results are doubtful; see the notes after them.", "values": {"highest_mode_slope_cm-1_per_GPa": 7.6, "highest_mode_gruneisen_parameter": 1.23, "least_gruneisen_parameter_of_modes_from_50_cm-1": -5.1, "modes": [{"frequency_cm-1": -21, "symmetry": "A2", "allowed_in": "neither Raman nor infrared", "gruneisen_parameter": null, "slope_cm-1_per_GPa": null, "kinetic_energy_and_motion": "O 100%"}, {"frequency_cm-1": 41, "symmetry": "E", "allowed_in": "Raman and infrared", "gruneisen_parameter": null, "slope_cm-1_per_GPa": null, "kinetic_energy_and_motion": "Pb 83%"}, {"frequency_cm-1": 71, "symmetry": "E", "allowed_in": "Raman and infrared", "gruneisen_parameter": -2.5, "slope_cm-1_per_GPa": -1.4, "kinetic_energy_and_motion": "O 46%, Pb 42%"}, {"frequency_cm-1": 93, "symmetry": "A1", "allowed_in": "Raman and infrared", "gruneisen_parameter": -0.1, "slope_cm-1_per_GPa": -0.1, "kinetic_energy_and_motion": "Pb 97%"}, {"frequency_cm-1": 139, "symmetry": "A1", "allowed_in": "Raman and infrared", "gruneisen_parameter": -0.9, "slope_cm-1_per_GPa": -0.9, "kinetic_energy_and_motion": "Pb 36%, Zr 26%, O 25%"}, {"frequency_cm-1": 140, "symmetry": "E", "allowed_in": "Raman and infrared", "gruneisen_parameter": -5.1, "slope_cm-1_per_GPa": -5.5, "kinetic_energy_and_motion": "O 95%"}, {"frequency_cm-1": 211, "symmetry": "E", "allowed_in": "Raman and infrared", "gruneisen_parameter": 0.03, "slope_cm-1_per_GPa": 0.1, "kinetic_energy_and_motion": "Zr 58%, O 32%"}, {"frequency_cm-1": 211, "symmetry": "A2", "allowed_in": "neither Raman nor infrared", "gruneisen_parameter": -0.62, "slope_cm-1_per_GPa": -1.0, "kinetic_energy_and_motion": "O 100%"}, {"frequency_cm-1": 253, "symmetry": "A1", "allowed_in": "Raman and infrared", "gruneisen_parameter": -0.93, "slope_cm-1_per_GPa": -1.8, "kinetic_energy_and_motion": "O 58%, Zr 39%"}, {"frequency_cm-1": 285, "symmetry": "E", "allowed_in": "Raman and infrared", "gruneisen_parameter": -0.81, "slope_cm-1_per_GPa": -1.8, "kinetic_energy_and_motion": "O 97%"}, {"frequency_cm-1": 310, "symmetry": "E", "allowed_in": "Raman and infrared", "gruneisen_parameter": 2.39, "slope_cm-1_per_GPa": 5.8, "kinetic_energy_and_motion": "Ti 59%, O 29%"}, {"frequency_cm-1": 344, "symmetry": "A1", "allowed_in": "Raman and infrared", "gruneisen_parameter": 1.51, "slope_cm-1_per_GPa": 4.0, "kinetic_energy_and_motion": "Ti 69%; stretches Ti–O"}, {"frequency_cm-1": 353, "symmetry": "E", "allowed_in": "Raman and infrared", "gruneisen_parameter": 0.28, "slope_cm-1_per_GPa": 0.8, "kinetic_energy_and_motion": "O 92%"}, {"frequency_cm-1": 394, "symmetry": "A1", "allowed_in": "Raman and infrared", "gruneisen_parameter": -0.42, "slope_cm-1_per_GPa": -1.3, "kinetic_energy_and_motion": "O 90%"}, {"frequency_cm-1": 492, "symmetry": "E", "allowed_in": "Raman and infrared", "gruneisen_parameter": 2.09, "slope_cm-1_per_GPa": 8.0, "kinetic_energy_and_motion": "O 97%; stretches Ti–O and Zr–O"}, {"frequency_cm-1": 550, "symmetry": "E", "allowed_in": "Raman and infrared", "gruneisen_parameter": 1.4, "slope_cm-1_per_GPa": 6.0, "kinetic_energy_and_motion": "O 83%; stretches Zr–O and Ti–O"}, {"frequency_cm-1": 558, "symmetry": "A1", "allowed_in": "Raman and infrared", "gruneisen_parameter": 0.89, "slope_cm-1_per_GPa": 3.9, "kinetic_energy_and_motion": "O 98%; stretches Zr–O and Ti–O"}, {"frequency_cm-1": 802, "symmetry": "A1", "allowed_in": "Raman and infrared", "gruneisen_parameter": 1.23, "slope_cm-1_per_GPa": 7.6, "kinetic_energy_and_motion": "O 99%; stretches Zr–O and Ti–O"}], "bulk_modulus_GPa": 129, "percent_change_of_axes_for_1_percent_of_volume": {"a": 0.28, "c": 0.45}}, "measured": ["Measured on PbZr0.5Ti0.5O3 (alloy): bulk modulus 76 GPa (ceramic, sample possibly porous)."], "structure": {"cell": {"a": 5.735, "c": 14.245}, "sites": [["Pb", "3a", 0, 0, 0], ["Pb", "3a", 0, 0, 0.4975], ["Zr", "3a", 0, 0, 0.7296], ["Ti", "3a", 0, 0, 0.2297], ["O", "9b", 0.1667, 0.8333, 0.2936], ["O", "9b", 0.1768, 0.8232, 0.7987]], "relaxed_in": "r²SCAN", "starting_structure": "a calculated one from the Materials Project"}, "ground_state": {"method": "r²SCAN", "program": "dft", "energy_above_hull_meV_per_atom": 31, "magnetic_order": "none"}, "notes_on_the_results": {"notes": ["The lowest frequency is too near zero to tell whether the crystal would distort, since for such a vibration a real one under 32 cm⁻¹ can't be told from an imaginary one.", "Its harmonic spectrum, by frozen waves, has a mode of 19i cm⁻¹ at Γ, so the crystal may distort at 0 K, and all of this is for the undistorted structure.", "The remaining notes are on the crystal's structure and ground state.", "Another structure of this formula, one from the Materials Project in space group P4mm, lies 10 meV per atom below the crystal."]}, "run_times": {"this_property": ["r²SCAN relaxation in a fixed cell, 5 runs (10 atoms, 7×7×7 k-mesh): from 8 s (2 steps) to 18 s (6 steps) on 16 vCPUs (AMD EPYC), summing to 61 s.", "r²SCAN DFPT Γ-point phonons with their ground state, 3 runs (10 atoms, 4×4×4 k-mesh): 14 to 17 s each on 16 vCPUs (AMD EPYC), summing to 46 s.", "Together these used 29 vCPU-minutes."]}}